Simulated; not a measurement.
{"material": "amorphous Nb₀.₈Y₀.₂O₂.₃ on GaN", "family": "amorphous insulators on GaN and silicon carbide", "design": {"channel": "GaN", "host": "Nb", "guest": "Y", "share": 0.2, "nitrogen": 0}, "what": "one periodic stack of amorphous Nb₀.₈Y₀.₂O₂.₃ and GaN(0001), with two interfaces", "formula": "Ga120Nb24Y6H18N120O78", "method": "Quenched from the melt with the learned potential PET-MAD, and partly relaxed in r²SCAN with the channel's inner planes held. The barriers use this stack's line-up, HSE06 edges for the channel, and dielectric-dependent PBE0 edges for the vibrating glass. The channel is two mirrored halves, whose backs are capped with hydrogen and face each other across a gap.", "check_against_measurements": {"summary": "Barriers for holes were compared with 18 photoemission values from three groups, mostly of simple oxides on GaN. A change of insulator within one group's values was 0.63 eV off, against 1.03 eV for predicting no change, but among the metal oxides alone it was hardly better than predicting no change. Barriers for electrons failed the same check (1.6 eV off, no better than no change), and oxynitrides, the interface's own dipole and the other properties are unchecked.", "properties": {"barrier for holes": {"bar": "missed, with an error in a change of 0.63 eV, where 0.5 was allowed and predicting no change gives 1.03", "least_change_taken_as_resolved": "0.65 eV"}}, "failed": {"barrier for electrons": "an error in a change of 1.63 eV, against a bar of 0.50 and 1.60 for predicting no change"}}, "known_limit": "Against 12 measured cases on GaN and SiC, ten of this method's conduction edges were within about 0.8 eV, as often high as low. MgO's was about 3 eV too low, and that of an oxide of Al and Ti 1.5 eV too high. So a change in the barrier for electrons between insulators was no better than predicting none.", "caveats": ["By our own rule, a cell is partly crystallised if its cations' strongest Bragg peak is over half a perfect crystal's. Glassy ones have 0.15 to 0.4 of it, and some lie between.", "The hybrid's gaps of these glasses can miss those of real films by about 2 eV either way. Silica's is 9.9 eV against a measured 8.9 (Afanas'ev and Stesmans, 2000), and MgO's barriers on GaN are 2.3 eV for holes and 0.1 for electrons, against a measured 1.2 and 2.8 (Supardan and colleagues, 2019)."], "quench_ps": 13.8, "partly_crystallised": false, "strongest_bragg_peak_of_the_cations": 0.289, "barriers_ev": {"electrons": 0.759, "holes": 1.39}, "r2scan_gap_at_one_k_point_ev": 2.288, "largest_force_left_ev_angstrom": 0.105, "structure_from_learned_potential": {"lattice_angstrom": [[9.567, 5.524, 0.0], [-9.567, 5.524, 0.0], [0.0, 0.0, 50.6]], "sites_fractional": [["Ga", 0.9954, 0.4959, 0.5558], ["Ga", 0.1675, 0.8355, 0.5562], ["Ga", 0.9981, 0.9986, 0.5556], ["Ga", 0.1627, 0.3351, 0.5532], ["Ga", 0.3315, 0.6681, 0.5541], ["Ga", 0.334, 0.1697, 0.553], ["Ga", 0.4958, 0.499, 0.555], ["Ga", 0.6677, 0.8369, 0.5557], ["Ga", 0.5022, 0.0019, 0.5534], ["Ga", 0.6682, 0.3328, 0.5518], ["Ga", 0.8335, 0.6634, 0.5546], ["Ga", 0.8354, 0.1671, 0.5545], ["N", 0.1629, 0.6666, 0.5434], ["N", 0.3329, 0.0004, 0.5414], ["N", 0.164, 0.1665, 0.5426], ["N", 0.3319, 0.5015, 0.5412], ["N", 0.4999, 0.8331, 0.5424], ["N", 0.5004, 0.3363, 0.5416], ["N", 0.6655, 0.6671, 0.5437], ["N", 0.8338, 0.9991, 0.5417], ["N", 0.6686, 0.1646, 0.5411], ["N", 0.8352, 0.501, 0.5405], ["N", 0.0005, 0.8334, 0.543], ["N", 0.9974, 0.3342, 0.541], ["Ga", 0.1654, 0.6664, 0.504], ["Ga", 0.3329, 0.9994, 0.5031], ["Ga", 0.1656, 0.1663, 0.5034], ["Ga", 0.3333, 0.5003, 0.503], ["Ga", 0.5003, 0.8332, 0.5034], ["Ga", 0.5001, 0.3342, 0.5029], ["Ga", 0.6666, 0.6669, 0.504], ["Ga", 0.8336, 1.0, 0.5034], ["Ga", 0.6674, 0.1661, 0.5028], ["Ga", 0.8346, 0.5006, 0.5028], ["Ga", 0.0004, 0.8334, 0.5039], ["Ga", 0.9992, 0.3337, 0.503], ["N", 0.0, 0.5, 0.4905], ["N", 0.1667, 0.8333, 0.4905], ["N", 0.0, 0.0, 0.4905], ["N", 0.1667, 0.3333, 0.4905], ["N", 0.3333, 0.6667, 0.4905], ["N", 0.3333, 0.1667, 0.4905], ["N", 0.5, 0.5, 0.4905], ["N", 0.6667, 0.8333, 0.4905], ["N", 0.5, 0.0, 0.4905], ["N", 0.6667, 0.3333, 0.4905], ["N", 0.8333, 0.6667, 0.4905], ["N", 0.8333, 0.1667, 0.4905], ["Ga", 0.0, 0.5, 0.4518], ["Ga", 0.1667, 0.8333, 0.4518], ["Ga", 0.0, 0.0, 0.4518], ["Ga", 0.1667, 0.3333, 0.4518], ["Ga", 0.3333, 0.6667, 0.4518], ["Ga", 0.3333, 0.1667, 0.4518], ["Ga", 0.5, 0.5, 0.4518], ["Ga", 0.6667, 0.8333, 0.4518], ["Ga", 0.5, 0.0, 0.4518], ["Ga", 0.6667, 0.3333, 0.4518], ["Ga", 0.8333, 0.6667, 0.4518], ["Ga", 0.8333, 0.1667, 0.4518], ["N", 0.1667, 0.6667, 0.4392], ["N", 0.3333, 1.0, 0.4392], ["N", 0.1667, 0.1667, 0.4392], ["N", 0.3333, 0.5, 0.4392], ["N", 0.5, 0.8333, 0.4392], ["N", 0.5, 0.3333, 0.4392], ["N", 0.6667, 0.6667, 0.4392], ["N", 0.8333, 1.0, 0.4392], ["N", 0.6667, 0.1667, 0.4392], ["N", 0.8333, 0.5, 0.4392], ["N", 0.0, 0.8333, 0.4392], ["N", 1.0, 0.3333, 0.4392], ["Ga", 0.1667, 0.6667, 0.4005], ["Ga", 0.3333, 1.0, 0.4005], ["Ga", 0.1667, 0.1667, 0.4005], ["Ga", 0.3333, 0.5, 0.4005], ["Ga", 0.5, 0.8333, 0.4005], ["Ga", 0.5, 0.3333, 0.4005], ["Ga", 0.6667, 0.6667, 0.4005], ["Ga", 0.8333, 1.0, 0.4005], ["Ga", 0.6667, 0.1667, 0.4005], ["Ga", 0.8333, 0.5, 0.4005], ["Ga", 0.0, 0.8333, 0.4005], ["Ga", 1.0, 0.3333, 0.4005], ["N", 0.0, 0.5, 0.3879], ["N", 0.1667, 0.8333, 0.3879], ["N", 0.0, 0.0, 0.3879], ["N", 0.1667, 0.3333, 0.3879], ["N", 0.3333, 0.6667, 0.3879], ["N", 0.3333, 0.1667, 0.3879], ["N", 0.5, 0.5, 0.3879], ["N", 0.6667, 0.8333, 0.3879], ["N", 0.5, 0.0, 0.3879], ["N", 0.6667, 0.3333, 0.3879], ["N", 0.8333, 0.6667, 0.3879], ["N", 0.8333, 0.1667, 0.3879], ["Ga", 0.0, 0.5, 0.3492], ["Ga", 0.1667, 0.8333, 0.3492], ["Ga", 0.0, 0.0, 0.3492], ["Ga", 0.1667, 0.3333, 0.3492], ["Ga", 0.3333, 0.6667, 0.3492], ["Ga", 0.3333, 0.1667, 0.3492], ["Ga", 0.5, 0.5, 0.3492], ["Ga", 0.6667, 0.8333, 0.3492], ["Ga", 0.5, 0.0, 0.3492], ["Ga", 0.6667, 0.3333, 0.3492], ["Ga", 0.8333, 0.6667, 0.3492], ["Ga", 0.8333, 0.1667, 0.3492], ["N", 0.1667, 0.6667, 0.3365], ["N", 0.3333, 1.0, 0.3365], ["N", 0.1667, 0.1667, 0.3365], ["N", 0.3333, 0.5, 0.3365], ["N", 0.5, 0.8333, 0.3365], ["N", 0.5, 0.3333, 0.3365], ["N", 0.6667, 0.6667, 0.3365], ["N", 0.8333, 1.0, 0.3365], ["N", 0.6667, 0.1667, 0.3365], ["N", 0.8333, 0.5, 0.3365], ["N", 0.0, 0.8333, 0.3365], ["N", 1.0, 0.3333, 0.3365], ["H", 0.3333, 1.0, 0.3164], ["H", 0.1667, 0.1667, 0.3164], ["H", 0.3333, 0.5, 0.3164], ["H", 0.5, 0.8333, 0.3164], ["H", 0.6667, 0.6667, 0.3164], ["H", 0.6667, 0.1667, 0.3164], ["H", 0.8333, 0.5, 0.3164], ["H", 0.0, 0.8333, 0.3164], ["H", 1.0, 0.3333, 0.3164], ["Ga", 0.0035, 0.4985, 0.0002], ["Ga", 0.17, 0.832, 0.0027], ["Ga", 0.0038, 0.9967, 0.9992], ["Ga", 0.1689, 0.3302, 0.9984], ["Ga", 0.3312, 0.6627, 0.9981], ["Ga", 0.3346, 0.1656, 0.0001], ["Ga", 0.5026, 0.4984, 0.9997], ["Ga", 0.6665, 0.8275, 0.9984], ["Ga", 0.5061, 0.9981, 0.0003], ["Ga", 0.6682, 0.3301, 0.0008], ["Ga", 0.8378, 0.667, 0.0003], ["Ga", 0.8366, 0.1659, 0.0006], ["N", 0.1691, 0.664, 0.0135], ["N", 0.3401, 0.002, 0.0123], ["N", 0.1679, 0.1648, 0.0126], ["N", 0.3343, 0.4977, 0.0115], ["N", 0.4994, 0.8277, 0.0121], ["N", 0.5025, 0.3322, 0.0126], ["N", 0.6685, 0.6632, 0.0125], ["N", 0.8336, 0.996, 0.0114], ["N", 0.6705, 0.1651, 0.0135], ["N", 0.8354, 0.4981, 0.0121], ["N", 0.0016, 0.8326, 0.0138], ["N", 0.004, 0.3309, 0.0125], ["Ga", 0.1675, 0.6659, 0.0515], ["Ga", 0.3349, 0.001, 0.0513], ["Ga", 0.1665, 0.1665, 0.051], ["Ga", 0.3332, 0.4998, 0.0505], ["Ga", 0.4997, 0.8319, 0.0507], ["Ga", 0.5003, 0.3335, 0.0512], ["Ga", 0.6668, 0.6664, 0.051], ["Ga", 0.8332, 0.9989, 0.0506], ["Ga", 0.6672, 0.1663, 0.0516], ["Ga", 0.834, 0.5001, 0.0511], ["Ga", 0.9998, 0.8336, 0.0517], ["Ga", 0.001, 0.333, 0.0511], ["N", 0.0, 0.5, 0.064], ["N", 0.1667, 0.8333, 0.064], ["N", 0.0, 0.0, 0.064], ["N", 0.1667, 0.3333, 0.064], ["N", 0.3333, 0.6667, 0.064], ["N", 0.3333, 0.1667, 0.064], ["N", 0.5, 0.5, 0.064], ["N", 0.6667, 0.8333, 0.064], ["N", 0.5, 0.0, 0.064], ["N", 0.6667, 0.3333, 0.064], ["N", 0.8333, 0.6667, 0.064], ["N", 0.8333, 0.1667, 0.064], ["Ga", 0.0, 0.5, 0.1027], ["Ga", 0.1667, 0.8333, 0.1027], ["Ga", 0.0, 0.0, 0.1027], ["Ga", 0.1667, 0.3333, 0.1027], ["Ga", 0.3333, 0.6667, 0.1027], ["Ga", 0.3333, 0.1667, 0.1027], ["Ga", 0.5, 0.5, 0.1027], ["Ga", 0.6667, 0.8333, 0.1027], ["Ga", 0.5, 0.0, 0.1027], ["Ga", 0.6667, 0.3333, 0.1027], ["Ga", 0.8333, 0.6667, 0.1027], ["Ga", 0.8333, 0.1667, 0.1027], ["N", 0.1667, 0.6667, 0.1153], ["N", 0.3333, 1.0, 0.1153], ["N", 0.1667, 0.1667, 0.1153], ["N", 0.3333, 0.5, 0.1153], ["N", 0.5, 0.8333, 0.1153], ["N", 0.5, 0.3333, 0.1153], ["N", 0.6667, 0.6667, 0.1153], ["N", 0.8333, 1.0, 0.1153], ["N", 0.6667, 0.1667, 0.1153], ["N", 0.8333, 0.5, 0.1153], ["N", 0.0, 0.8333, 0.1153], ["N", 1.0, 0.3333, 0.1153], ["Ga", 0.1667, 0.6667, 0.154], ["Ga", 0.3333, 1.0, 0.154], ["Ga", 0.1667, 0.1667, 0.154], ["Ga", 0.3333, 0.5, 0.154], ["Ga", 0.5, 0.8333, 0.154], ["Ga", 0.5, 0.3333, 0.154], ["Ga", 0.6667, 0.6667, 0.154], ["Ga", 0.8333, 1.0, 0.154], ["Ga", 0.6667, 0.1667, 0.154], ["Ga", 0.8333, 0.5, 0.154], ["Ga", 0.0, 0.8333, 0.154], ["Ga", 1.0, 0.3333, 0.154], ["N", 0.0, 0.5, 0.1666], ["N", 0.1667, 0.8333, 0.1666], ["N", 0.0, 0.0, 0.1666], ["N", 0.1667, 0.3333, 0.1666], ["N", 0.3333, 0.6667, 0.1666], ["N", 0.3333, 0.1667, 0.1666], ["N", 0.5, 0.5, 0.1666], ["N", 0.6667, 0.8333, 0.1666], ["N", 0.5, 0.0, 0.1666], ["N", 0.6667, 0.3333, 0.1666], ["N", 0.8333, 0.6667, 0.1666], ["N", 0.8333, 0.1667, 0.1666], ["Ga", 0.0, 0.5, 0.2053], ["Ga", 0.1667, 0.8333, 0.2053], ["Ga", 0.0, 0.0, 0.2053], ["Ga", 0.1667, 0.3333, 0.2053], ["Ga", 0.3333, 0.6667, 0.2053], ["Ga", 0.3333, 0.1667, 0.2053], ["Ga", 0.5, 0.5, 0.2053], ["Ga", 0.6667, 0.8333, 0.2053], ["Ga", 0.5, 0.0, 0.2053], ["Ga", 0.6667, 0.3333, 0.2053], ["Ga", 0.8333, 0.6667, 0.2053], ["Ga", 0.8333, 0.1667, 0.2053], ["N", 0.1667, 0.6667, 0.218], ["N", 0.3333, 1.0, 0.218], ["N", 0.1667, 0.1667, 0.218], ["N", 0.3333, 0.5, 0.218], ["N", 0.5, 0.8333, 0.218], ["N", 0.5, 0.3333, 0.218], ["N", 0.6667, 0.6667, 0.218], ["N", 0.8333, 1.0, 0.218], ["N", 0.6667, 0.1667, 0.218], ["N", 0.8333, 0.5, 0.218], ["N", 0.0, 0.8333, 0.218], ["N", 1.0, 0.3333, 0.218], ["H", 0.3333, 1.0, 0.2381], ["H", 0.1667, 0.1667, 0.2381], ["H", 0.3333, 0.5, 0.2381], ["H", 0.5, 0.8333, 0.2381], ["H", 0.6667, 0.6667, 0.2381], ["H", 0.6667, 0.1667, 0.2381], ["H", 0.8333, 0.5, 0.2381], ["H", 0.0, 0.8333, 0.2381], ["H", 1.0, 0.3333, 0.2381], ["O", 0.1795, 0.3154, 0.9614], ["O", 0.5046, 0.085, 0.9205], ["Nb", 0.7219, 0.6754, 0.6687], ["O", 0.4944, 0.0827, 0.8297], ["Y", 0.8642, 0.4851, 0.677], ["O", 0.6459, 0.7934, 0.9627], ["O", 0.1695, 0.4108, 0.6869], ["O", 0.5578, 0.4937, 0.6667], ["O", 0.6829, 0.7348, 0.8026], ["O", 0.1314, 0.4631, 0.9139], ["O", 0.9511, 0.1056, 0.892], ["Nb", 0.2348, 0.5857, 0.833], ["O", 0.5615, 0.8212, 0.7533], ["O", 0.448, 0.5424, 0.9139], ["Y", 0.9885, 0.1381, 0.9375], ["O", 0.4496, 0.4851, 0.5911], ["O", 0.3409, 0.1652, 0.5896], ["O", 0.3487, 0.6228, 0.8667], ["O", 0.7887, 0.8338, 0.6429], ["Nb", 0.4937, 0.6619, 0.726], ["O", 0.721, 0.0257, 0.9191], ["O", 0.6009, 0.3632, 0.627], ["Nb", 0.5273, 0.7259, 0.7853], ["O", 0.0229, 0.6629, 0.925], ["O", 0.1986, 0.8681, 0.5928], ["O", 0.1538, 0.3614, 0.5892], ["Nb", 0.355, 0.0263, 0.6064], ["O", 0.8623, 0.8857, 0.8628], ["O", 0.3063, 0.7885, 0.8357], ["Nb", 0.1467, 0.5937, 0.9367], ["O", 0.3278, 0.6708, 0.7202], ["Nb", 0.5179, 0.9441, 0.8412], ["Y", 0.5074, 0.8253, 0.9376], ["Nb", 0.3419, 0.4387, 0.6719], ["O", 0.4096, 0.4851, 0.7067], ["O", 0.4893, 0.5735, 0.7581], ["Nb", 0.983, 0.3131, 0.6171], ["O", 0.8351, 0.6603, 0.6919], ["Y", 0.0652, 0.9688, 0.8853], ["O", 0.549, 0.0024, 0.9644], ["Nb", 0.0234, 0.8136, 0.9426], ["O", 0.3201, 0.6608, 0.9613], ["Nb", 0.6273, 0.3478, 0.8994], ["O", 0.1577, 0.827, 0.9672], ["O", 0.7086, 0.5353, 0.9033], ["Nb", 0.8389, 0.9678, 0.6143], ["O", 0.5774, 0.2974, 0.8655], ["O", 0.3272, 0.6598, 0.5913], ["O", 0.3026, 0.0573, 0.8777], ["O", 0.3212, 0.2688, 0.6628], ["Nb", 0.1778, 0.3043, 0.8761], ["Nb", 0.4977, 0.6103, 0.8791], ["O", 0.156, 0.4002, 0.6349], ["O", 0.1037, 0.6236, 0.6744], ["Nb", 0.1101, 0.7858, 0.8346], ["O", 0.9049, 0.852, 0.9186], ["O", 0.3673, 0.3918, 0.8682], ["O", 0.1513, 0.157, 0.856], ["O", 0.4968, 0.0153, 0.59], ["O", 0.1802, 0.9493, 0.92], ["O", 0.8506, 0.6848, 0.9638], ["Nb", 0.8023, 0.4766, 0.611], ["O", 0.8804, 0.3827, 0.6372], ["O", 0.3017, 0.7812, 0.9192], ["O", 0.1995, 0.9668, 0.8244], ["O", 0.6413, 0.2994, 0.6793], ["O", 0.9777, 0.9788, 0.5927], ["Nb", 0.3472, 0.9568, 0.9029], ["O", 0.6246, 0.5753, 0.8548], ["O", 0.667, 0.296, 0.9648], ["O", 0.8381, 0.6297, 0.5903], ["O", 0.6122, 0.7981, 0.8547], ["Nb", 0.3497, 0.3338, 0.9424], ["O", 0.7071, 0.0577, 0.8594], ["O", 0.0129, 0.9923, 0.9629], ["O", 0.3412, 0.1967, 0.9639], ["Nb", 0.1462, 0.5528, 0.7021], ["O", 0.9719, 0.464, 0.7151], ["Nb", 0.6869, 0.1713, 0.9435], ["O", 0.5385, 0.8719, 0.8071], ["O", 0.0947, 0.7924, 0.8697], ["O", 0.844, 0.1785, 0.963], ["O", 0.4026, 0.576, 0.644], ["O", 0.0788, 0.5933, 0.8223], ["Y", 0.373, 0.1816, 0.8449], ["O", 0.7573, 0.2965, 0.9141], ["O", 0.4484, 0.9159, 0.8771], ["O", 0.3468, 0.5933, 0.8043], ["Nb", 0.7501, 0.7382, 0.8382], ["O", 0.9149, 0.1374, 0.6355], ["O", 0.8678, 0.1644, 0.5902], ["Y", 0.6868, 0.6617, 0.9351], ["O", 0.9091, 0.7274, 0.8278], ["O", 0.1957, 0.2449, 0.9127], ["Nb", 0.5086, 0.2798, 0.6563], ["O", 0.6933, 0.3373, 0.587], ["O", 0.4616, 0.3013, 0.9175], ["Nb", 0.7565, 0.9678, 0.8843], ["O", 0.4983, 0.4854, 0.9625], ["O", 0.6858, 0.872, 0.592], ["O", 0.8078, 0.5846, 0.6438], ["O", 0.0283, 0.4953, 0.9647], ["O", 0.6267, 0.779, 0.9027], ["O", 0.6297, 0.7296, 0.6977], ["Nb", 0.3199, 0.5129, 0.6092], ["O", 0.9701, 0.4659, 0.5926], ["O", 0.1313, 0.4034, 0.8504], ["O", 0.4031, 0.0854, 0.6423]]}, "structure_after_r2scan": {"lattice_angstrom": [[9.567, 5.524, 0.0], [-9.567, 5.524, 0.0], [0.0, 0.0, 50.6]], "sites_fractional": [["Ga", 0.9931, 0.4951, 0.5553], ["Ga", 0.1672, 0.8339, 0.5563], ["Ga", 0.9981, 0.9984, 0.5553], ["Ga", 0.1625, 0.3338, 0.5538], ["Ga", 0.3316, 0.6665, 0.5546], ["Ga", 0.3337, 0.1683, 0.5537], ["Ga", 0.4936, 0.4967, 0.5552], ["Ga", 0.6673, 0.8362, 0.5557], ["Ga", 0.5019, 0.0012, 0.5531], ["Ga", 0.6665, 0.3329, 0.5524], ["Ga", 0.8318, 0.663, 0.5545], ["Ga", 0.8345, 0.1656, 0.5543], ["N", 0.1629, 0.6653, 0.5435], ["N", 0.3324, 0.9995, 0.5416], ["N", 0.1646, 0.166, 0.5427], ["N", 0.3303, 0.5003, 0.5413], ["N", 0.4994, 0.8322, 0.5424], ["N", 0.4985, 0.3343, 0.5415], ["N", 0.6635, 0.6659, 0.5436], ["N", 0.8337, 0.9984, 0.5415], ["N", 0.6683, 0.1657, 0.5413], ["N", 0.8331, 0.5002, 0.5405], ["N", 0.0003, 0.8326, 0.5431], ["N", 0.9974, 0.3334, 0.5411], ["Ga", 0.1657, 0.6664, 0.504], ["Ga", 0.3328, 0.9996, 0.5032], ["Ga", 0.166, 0.1665, 0.5035], ["Ga", 0.333, 0.5001, 0.5031], ["Ga", 0.5002, 0.8329, 0.5034], ["Ga", 0.4997, 0.3339, 0.5031], ["Ga", 0.6661, 0.6666, 0.504], ["Ga", 0.8335, 0.9998, 0.5033], ["Ga", 0.6674, 0.1665, 0.5029], ["Ga", 0.8341, 0.5004, 0.5027], ["Ga", 0.0005, 0.8334, 0.5039], ["Ga", 0.9995, 0.3337, 0.5031], ["N", 0.0, 0.5, 0.4905], ["N", 0.1667, 0.8333, 0.4905], ["N", 0.0, 0.0, 0.4905], ["N", 0.1667, 0.3333, 0.4905], ["N", 0.3333, 0.6667, 0.4905], ["N", 0.3333, 0.1667, 0.4905], ["N", 0.5, 0.5, 0.4905], ["N", 0.6667, 0.8333, 0.4905], ["N", 0.5, 0.0, 0.4905], ["N", 0.6667, 0.3333, 0.4905], ["N", 0.8333, 0.6667, 0.4905], ["N", 0.8333, 0.1667, 0.4905], ["Ga", 0.0, 0.5, 0.4518], ["Ga", 0.1667, 0.8333, 0.4518], ["Ga", 0.0, 0.0, 0.4518], ["Ga", 0.1667, 0.3333, 0.4518], ["Ga", 0.3333, 0.6667, 0.4518], ["Ga", 0.3333, 0.1667, 0.4518], ["Ga", 0.5, 0.5, 0.4518], ["Ga", 0.6667, 0.8333, 0.4518], ["Ga", 0.5, 0.0, 0.4518], ["Ga", 0.6667, 0.3333, 0.4518], ["Ga", 0.8333, 0.6667, 0.4518], ["Ga", 0.8333, 0.1667, 0.4518], ["N", 0.1667, 0.6667, 0.4392], ["N", 0.3333, 1.0, 0.4392], ["N", 0.1667, 0.1667, 0.4392], ["N", 0.3333, 0.5, 0.4392], ["N", 0.5, 0.8333, 0.4392], ["N", 0.5, 0.3333, 0.4392], ["N", 0.6667, 0.6667, 0.4392], ["N", 0.8333, 1.0, 0.4392], ["N", 0.6667, 0.1667, 0.4392], ["N", 0.8333, 0.5, 0.4392], ["N", 0.0, 0.8333, 0.4392], ["N", 1.0, 0.3333, 0.4392], ["Ga", 0.1667, 0.6667, 0.4005], ["Ga", 0.3333, 1.0, 0.4005], ["Ga", 0.1667, 0.1667, 0.4005], ["Ga", 0.3333, 0.5, 0.4005], ["Ga", 0.5, 0.8333, 0.4005], ["Ga", 0.5, 0.3333, 0.4005], ["Ga", 0.6667, 0.6667, 0.4005], ["Ga", 0.8333, 1.0, 0.4005], ["Ga", 0.6667, 0.1667, 0.4005], ["Ga", 0.8333, 0.5, 0.4005], ["Ga", 0.0, 0.8333, 0.4005], ["Ga", 1.0, 0.3333, 0.4005], ["N", 0.0, 0.5, 0.3879], ["N", 0.1667, 0.8333, 0.3879], ["N", 0.0, 0.0, 0.3879], ["N", 0.1667, 0.3333, 0.3879], ["N", 0.3333, 0.6667, 0.3879], ["N", 0.3333, 0.1667, 0.3879], ["N", 0.5, 0.5, 0.3879], ["N", 0.6667, 0.8333, 0.3879], ["N", 0.5, 0.0, 0.3879], ["N", 0.6667, 0.3333, 0.3879], ["N", 0.8333, 0.6667, 0.3879], ["N", 0.8333, 0.1667, 0.3879], ["Ga", 0.0, 0.5, 0.3492], ["Ga", 0.1667, 0.8333, 0.3492], ["Ga", 0.0, 0.0, 0.3492], ["Ga", 0.1667, 0.3333, 0.3492], ["Ga", 0.3333, 0.6667, 0.3492], ["Ga", 0.3333, 0.1667, 0.3492], ["Ga", 0.5, 0.5, 0.3492], ["Ga", 0.6667, 0.8333, 0.3492], ["Ga", 0.5, 0.0, 0.3492], ["Ga", 0.6667, 0.3333, 0.3492], ["Ga", 0.8333, 0.6667, 0.3492], ["Ga", 0.8333, 0.1667, 0.3492], ["N", 0.1667, 0.6667, 0.3365], ["N", 0.3333, 1.0, 0.3365], ["N", 0.1667, 0.1667, 0.3365], ["N", 0.3333, 0.5, 0.3365], ["N", 0.5, 0.8333, 0.3365], ["N", 0.5, 0.3333, 0.3365], ["N", 0.6667, 0.6667, 0.3365], ["N", 0.8333, 1.0, 0.3365], ["N", 0.6667, 0.1667, 0.3365], ["N", 0.8333, 0.5, 0.3365], ["N", 0.0, 0.8333, 0.3365], ["N", 1.0, 0.3333, 0.3365], ["H", 0.3333, 1.0, 0.3164], ["H", 0.1667, 0.1667, 0.3164], ["H", 0.3333, 0.5, 0.3164], ["H", 0.5, 0.8333, 0.3164], ["H", 0.6667, 0.6667, 0.3164], ["H", 0.6667, 0.1667, 0.3164], ["H", 0.8333, 0.5, 0.3164], ["H", 0.0, 0.8333, 0.3164], ["H", 1.0, 0.3333, 0.3164], ["Ga", 0.0045, 0.5011, 0.9992], ["Ga", 0.1688, 0.8347, 0.0026], ["Ga", 0.0038, 0.9993, 0.0003], ["Ga", 0.1678, 0.3321, 0.9995], ["Ga", 0.3306, 0.6667, 0.9976], ["Ga", 0.3344, 0.1669, 0.001], ["Ga", 0.5001, 0.5008, 0.9994], ["Ga", 0.6658, 0.8319, 0.9984], ["Ga", 0.5063, 0.0015, 0.0005], ["Ga", 0.668, 0.3334, 0.001], ["Ga", 0.8371, 0.6699, 0.9994], ["Ga", 0.8349, 0.1694, 0.0005], ["N", 0.1684, 0.6666, 0.013], ["N", 0.3393, 0.0031, 0.0126], ["N", 0.1686, 0.1671, 0.0133], ["N", 0.3334, 0.5017, 0.0116], ["N", 0.4986, 0.8302, 0.012], ["N", 0.5019, 0.3354, 0.0127], ["N", 0.6678, 0.6659, 0.0119], ["N", 0.8335, 0.9998, 0.0116], ["N", 0.67, 0.1684, 0.0138], ["N", 0.837, 0.502, 0.0116], ["N", 0.0001, 0.8332, 0.0139], ["N", 0.003, 0.3343, 0.0125], ["Ga", 0.1674, 0.666, 0.0512], ["Ga", 0.3348, 0.0009, 0.0514], ["Ga", 0.1666, 0.1669, 0.0514], ["Ga", 0.3332, 0.5007, 0.0505], ["Ga", 0.4994, 0.8322, 0.0506], ["Ga", 0.5004, 0.3341, 0.0512], ["Ga", 0.6669, 0.6667, 0.0507], ["Ga", 0.8329, 0.9996, 0.0506], ["Ga", 0.6672, 0.1667, 0.0517], ["Ga", 0.8345, 0.5009, 0.0507], ["Ga", 0.9993, 0.8332, 0.0518], ["Ga", 0.0006, 0.3336, 0.051], ["N", 0.0, 0.5, 0.064], ["N", 0.1667, 0.8333, 0.064], ["N", 0.0, 0.0, 0.064], ["N", 0.1667, 0.3333, 0.064], ["N", 0.3333, 0.6667, 0.064], ["N", 0.3333, 0.1667, 0.064], ["N", 0.5, 0.5, 0.064], ["N", 0.6667, 0.8333, 0.064], ["N", 0.5, 0.0, 0.064], ["N", 0.6667, 0.3333, 0.064], ["N", 0.8333, 0.6667, 0.064], ["N", 0.8333, 0.1667, 0.064], ["Ga", 0.0, 0.5, 0.1027], ["Ga", 0.1667, 0.8333, 0.1027], ["Ga", 0.0, 0.0, 0.1027], ["Ga", 0.1667, 0.3333, 0.1027], ["Ga", 0.3333, 0.6667, 0.1027], ["Ga", 0.3333, 0.1667, 0.1027], ["Ga", 0.5, 0.5, 0.1027], ["Ga", 0.6667, 0.8333, 0.1027], ["Ga", 0.5, 0.0, 0.1027], ["Ga", 0.6667, 0.3333, 0.1027], ["Ga", 0.8333, 0.6667, 0.1027], ["Ga", 0.8333, 0.1667, 0.1027], ["N", 0.1667, 0.6667, 0.1153], ["N", 0.3333, 1.0, 0.1153], ["N", 0.1667, 0.1667, 0.1153], ["N", 0.3333, 0.5, 0.1153], ["N", 0.5, 0.8333, 0.1153], ["N", 0.5, 0.3333, 0.1153], ["N", 0.6667, 0.6667, 0.1153], ["N", 0.8333, 1.0, 0.1153], ["N", 0.6667, 0.1667, 0.1153], ["N", 0.8333, 0.5, 0.1153], ["N", 0.0, 0.8333, 0.1153], ["N", 1.0, 0.3333, 0.1153], ["Ga", 0.1667, 0.6667, 0.154], ["Ga", 0.3333, 1.0, 0.154], ["Ga", 0.1667, 0.1667, 0.154], ["Ga", 0.3333, 0.5, 0.154], ["Ga", 0.5, 0.8333, 0.154], ["Ga", 0.5, 0.3333, 0.154], ["Ga", 0.6667, 0.6667, 0.154], ["Ga", 0.8333, 1.0, 0.154], ["Ga", 0.6667, 0.1667, 0.154], ["Ga", 0.8333, 0.5, 0.154], ["Ga", 0.0, 0.8333, 0.154], ["Ga", 1.0, 0.3333, 0.154], ["N", 0.0, 0.5, 0.1666], ["N", 0.1667, 0.8333, 0.1666], ["N", 0.0, 0.0, 0.1666], ["N", 0.1667, 0.3333, 0.1666], ["N", 0.3333, 0.6667, 0.1666], ["N", 0.3333, 0.1667, 0.1666], ["N", 0.5, 0.5, 0.1666], ["N", 0.6667, 0.8333, 0.1666], ["N", 0.5, 0.0, 0.1666], ["N", 0.6667, 0.3333, 0.1666], ["N", 0.8333, 0.6667, 0.1666], ["N", 0.8333, 0.1667, 0.1666], ["Ga", 0.0, 0.5, 0.2053], ["Ga", 0.1667, 0.8333, 0.2053], ["Ga", 0.0, 0.0, 0.2053], ["Ga", 0.1667, 0.3333, 0.2053], ["Ga", 0.3333, 0.6667, 0.2053], ["Ga", 0.3333, 0.1667, 0.2053], ["Ga", 0.5, 0.5, 0.2053], ["Ga", 0.6667, 0.8333, 0.2053], ["Ga", 0.5, 0.0, 0.2053], ["Ga", 0.6667, 0.3333, 0.2053], ["Ga", 0.8333, 0.6667, 0.2053], ["Ga", 0.8333, 0.1667, 0.2053], ["N", 0.1667, 0.6667, 0.218], ["N", 0.3333, 1.0, 0.218], ["N", 0.1667, 0.1667, 0.218], ["N", 0.3333, 0.5, 0.218], ["N", 0.5, 0.8333, 0.218], ["N", 0.5, 0.3333, 0.218], ["N", 0.6667, 0.6667, 0.218], ["N", 0.8333, 1.0, 0.218], ["N", 0.6667, 0.1667, 0.218], ["N", 0.8333, 0.5, 0.218], ["N", 0.0, 0.8333, 0.218], ["N", 1.0, 0.3333, 0.218], ["H", 0.3333, 1.0, 0.2381], ["H", 0.1667, 0.1667, 0.2381], ["H", 0.3333, 0.5, 0.2381], ["H", 0.5, 0.8333, 0.2381], ["H", 0.6667, 0.6667, 0.2381], ["H", 0.6667, 0.1667, 0.2381], ["H", 0.8333, 0.5, 0.2381], ["H", 0.0, 0.8333, 0.2381], ["H", 1.0, 0.3333, 0.2381], ["O", 0.1734, 0.313, 0.9629], ["O", 0.4905, 0.0784, 0.9227], ["Nb", 0.749, 0.7003, 0.6692], ["O", 0.4963, 0.121, 0.8299], ["Y", 0.8789, 0.4994, 0.6762], ["O", 0.6465, 0.8102, 0.9624], ["O", 0.2056, 0.4292, 0.6844], ["O", 0.5898, 0.519, 0.6719], ["O", 0.6892, 0.7728, 0.8029], ["O", 0.1414, 0.4696, 0.9107], ["O", 0.9565, 0.1457, 0.8927], ["Nb", 0.2403, 0.6251, 0.8329], ["O", 0.5767, 0.8594, 0.752], ["O", 0.4647, 0.6145, 0.9149], ["Y", 0.9764, 0.1334, 0.9386], ["O", 0.441, 0.4748, 0.5906], ["O", 0.3403, 0.1566, 0.5904], ["O", 0.3589, 0.6745, 0.8654], ["O", 0.8028, 0.8519, 0.6427], ["Nb", 0.5159, 0.704, 0.7257], ["O", 0.7278, 0.0545, 0.9192], ["O", 0.5963, 0.3662, 0.6303], ["Nb", 0.5359, 0.7654, 0.7852], ["O", 0.0275, 0.6718, 0.9252], ["O", 0.2, 0.8605, 0.593], ["O", 0.1504, 0.3527, 0.5899], ["Nb", 0.3562, 0.0177, 0.6067], ["O", 0.8749, 0.9298, 0.863], ["O", 0.3127, 0.8308, 0.834], ["Nb", 0.1503, 0.6034, 0.935], ["O", 0.351, 0.7026, 0.7144], ["Nb", 0.5262, 0.9853, 0.84], ["Y", 0.5039, 0.8373, 0.9363], ["Nb", 0.386, 0.4475, 0.677], ["O", 0.4371, 0.5119, 0.7114], ["O", 0.4928, 0.6126, 0.7591], ["Nb", 0.9755, 0.3198, 0.6165], ["O", 0.8721, 0.6912, 0.6907], ["Y", 0.0806, 0.0161, 0.8866], ["O", 0.55, 0.0122, 0.965], ["Nb", 0.0244, 0.8278, 0.9425], ["O", 0.3177, 0.6749, 0.9607], ["Nb", 0.6337, 0.3851, 0.8982], ["O", 0.155, 0.8371, 0.9671], ["O", 0.7282, 0.5724, 0.903], ["Nb", 0.8436, 0.9794, 0.6133], ["O", 0.5801, 0.3421, 0.8642], ["O", 0.3326, 0.6585, 0.5918], ["O", 0.317, 0.0962, 0.8797], ["O", 0.356, 0.2669, 0.672], ["Nb", 0.1807, 0.3529, 0.8804], ["Nb", 0.506, 0.6606, 0.8788], ["O", 0.1434, 0.4338, 0.6329], ["O", 0.1167, 0.6302, 0.6689], ["Nb", 0.1191, 0.8273, 0.8355], ["O", 0.9158, 0.8876, 0.92], ["O", 0.3719, 0.4456, 0.8741], ["O", 0.1657, 0.2068, 0.8598], ["O", 0.4989, 0.0127, 0.5898], ["O", 0.1799, 0.9596, 0.92], ["O", 0.8484, 0.6934, 0.9627], ["Nb", 0.7919, 0.4787, 0.6112], ["O", 0.8673, 0.3835, 0.6366], ["O", 0.2987, 0.786, 0.9169], ["O", 0.2037, 0.0098, 0.8263], ["O", 0.662, 0.2977, 0.68], ["O", 0.9832, 0.9881, 0.5925], ["Nb", 0.3424, 0.9689, 0.9017], ["O", 0.6335, 0.6208, 0.8559], ["O", 0.6666, 0.3069, 0.965], ["O", 0.8305, 0.6315, 0.5902], ["O", 0.624, 0.8437, 0.8532], ["Nb", 0.3389, 0.3239, 0.9444], ["O", 0.7157, 0.1018, 0.8581], ["O", 0.0149, 0.9961, 0.9644], ["O", 0.3374, 0.1877, 0.9643], ["Nb", 0.1724, 0.5709, 0.6967], ["O", 0.0022, 0.4848, 0.7116], ["Nb", 0.6805, 0.1797, 0.9434], ["O", 0.5451, 0.9144, 0.8056], ["O", 0.1149, 0.8356, 0.8709], ["O", 0.8404, 0.1872, 0.9633], ["O", 0.4048, 0.5469, 0.6442], ["O", 0.0824, 0.6314, 0.8237], ["Y", 0.373, 0.2184, 0.8459], ["O", 0.7365, 0.3051, 0.9133], ["O", 0.4569, 0.9467, 0.8758], ["O", 0.3561, 0.6364, 0.8043], ["Nb", 0.7599, 0.7807, 0.8385], ["O", 0.9204, 0.1487, 0.6353], ["O", 0.8588, 0.1617, 0.5901], ["Y", 0.687, 0.6842, 0.9345], ["O", 0.9188, 0.7689, 0.829], ["O", 0.1945, 0.2445, 0.9148], ["Nb", 0.5179, 0.2581, 0.6584], ["O", 0.6739, 0.3394, 0.588], ["O", 0.4737, 0.3364, 0.9181], ["Nb", 0.7666, 0.0111, 0.8828], ["O", 0.4846, 0.4879, 0.9623], ["O", 0.689, 0.8723, 0.5919], ["O", 0.814, 0.5966, 0.6434], ["O", 0.0361, 0.5039, 0.9633], ["O", 0.6515, 0.824, 0.9007], ["O", 0.654, 0.7569, 0.6985], ["Nb", 0.316, 0.5075, 0.6099], ["O", 0.9562, 0.4632, 0.5915], ["O", 0.1448, 0.446, 0.8516], ["O", 0.4148, 0.072, 0.6429]]}, "definitions": "The barrier for holes is the channel's valence edge less the insulator's, and that for electrons is the insulator's conduction edge less the channel's. By our own rule, the glass's valence edge passes over one filled level for every 20 anions, which in oxides usually puts it 0.2 to 0.7 eV under the highest, and with nitrogen can put it further. Its conduction edge passes over up to as many empty levels that are spread over fewer than ten atoms.", "run_times": ["r²SCAN and HSE06 on the channel's crystal (4 atoms): 11 s on 16 vCPUs (Intel Xeon).", "melt, quench and vibrations of the glass with PET-MAD, 6 runs (99 atoms): 2,454 to 2,585 s each on 4 vCPUs (AMD EPYC).", "r²SCAN relaxation of the glass in the DFT code, 6 runs (99 atoms): 217 to 1,347 s each on 16 vCPUs (AMD EPYC, Intel Xeon).", "levels of the glass in the DFT code, once with HSE06 and twice with dielectric-dependent PBE0, 6 runs (99 atoms): 314 to 1,065 s each on 16 vCPUs (AMD EPYC, Intel Xeon).", "melt and quench of the insulator on the channel with PET-MAD, 10 runs (276 atoms): 580 to 2,749 s each on 16 vCPUs (AMD EPYC, Intel Xeon).", "r²SCAN relaxation of the stack in the DFT code, 10 runs (366 atoms): 575 to 932 s each on 16 vCPUs (Intel Xeon)."]}